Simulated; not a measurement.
{"material": "amorphous SiO₂/largely crystalline HfO₂ with an oxide layer of 75% P and 25% Pa", "family": "dipole layers between amorphous silica and largely crystalline hafnia", "design": {"dopant": "P", "codopant": "Pa", "share": 25}, "added_cations_1e14_per_cm2": {"P": 5.44, "Pa": 1.81}, "method": "Learned potentials made this structure. NEP89 quenched the two films, and PET-MAD relaxed them, and then, with every mass set to 25 u, melted the middle of the stack at 5000 K, held it at 3200 K for 4.5 ps, cooled it to 1400 K in 9 ps and then to 100 K, and relaxed it. r²SCAN at 500 eV (PAW, Γ point, dipole correction) then relaxed it for up to 12 steps, towards 0.12 eV/Å. Atoms tagged 0 stayed where the potentials put them, and those tagged 2 moved as one body. The undoped stacks' and crystalline oxides' values were calculated beforehand in the DFT code, with the same PAW files. A threshold shift is the vacuum step of a blank, which is the same stack with a layer of HfO₂, less this stack's. In trials with P alone, no chain of bonds joined the silica to the hafnia in 3 of 16 cells. The shift of such a cell is that of two separate faces with the oxide between them, and not of a bonded gate stack.", "check_against_measurements": "This method missed its check: for six elements, differences between mean shifts were 0.32 V off, where 0.25 was allowed and predicting no change gives 0.44. That supports a large change's direction, and not its size. The other quantities are unchecked. No measured shift was compared for P. No measured shift was compared for Pa.", "limits": "There is no silicon channel, gate metal or fixed charge, and the layer was put at the interface by hand. The potentials have no explicit long-range electrostatics. PET-MAD's energies favour large dipoles more than r²SCAN's do, so it probably exaggerates differences between layers. The slab's free faces can set its gap. The melt's height is fixed by an assumed volume for each oxide, which the added thickness mostly repeats.", "note": "This is one small glass. Its step scatters from glass to glass by 0.6 to 1.2 V, depending on the layer, so only the mean of many is a prediction. A state's shares are as the DFT code divides it among the atoms, and another division would give other shares.", "zero_of_the_shifts": "The blank only adds HfO₂ to HfO₂, which should shift nothing, yet its vacuum step lies 0.26 ± 0.05 V from that of the stack with no layer, for an unknown cause. So the zero of these shifts is unsure by about that much, and those from the blank were mostly more negative than the measured ones.", "threshold_shift_of_all_cells_V": {"mean": -0.594, "standard_error": 0.094, "cells": 126, "mean_from_the_stack_with_no_layer": -0.326}, "r2SCAN": {"vacuum_step_hafnia_less_silica_eV": 0.222, "slab_gap_eV": 2.947, "highest_filled_state_shares": {"Si": 0.0, "O": 0.95, "Hf": 0.05, "P": 0.0, "Pa": 0.0}, "lowest_empty_state_shares": {"Si": 0.0, "O": 0.08, "Hf": 0.0, "P": 0.0, "Pa": 0.92}, "threshold_shift_V": -1.463, "largest_force_left_eV_per_angstrom": 0.106, "dopants": {"P": {"effective_coordination_number": 3.84, "oxygen_bond_angstrom": 1.536, "share_of_its_oxygens_on_Si": 0.41, "share_of_its_oxygens_on_Hf": 0.23}, "Pa": {"effective_coordination_number": 4.53, "oxygen_bond_angstrom": 2.147, "share_of_its_oxygens_on_Si": 0.0, "share_of_its_oxygens_on_Hf": 0.64}}, "Si_O_Si_bridges": 44, "oxygens_on_one_Si": 9, "O_O_bonds": 0}, "structure_from_the_learned_potentials": {"cell_angstrom": [10.5, 10.5, 30.0], "elements": "Si Si O O O O Si Si O Si Si Si O O Si O O O O O Si Si Si O Si Si O O Si Si O Si O O O O O Si Si O O O O O O O O O O O Si O Si O O O Si O O O Si O O O O O O O O Si Si O O O O O Hf Hf Hf O O O Hf O O O O O Hf O Hf O Hf O O O O Hf O O Hf O Hf Hf Hf O O Hf Hf O Hf O O O O O Hf O O O O O Hf Hf Hf O Hf O Hf O O O O O O Hf O O O O O Hf O Hf P O Pa O O P O O O P O P O P P O O O O O O O O O O O Pa O", "tags": "1110111010001000001010101001111100010000111001100100101001011110011001011121111112121222212121211222122211121122221211122121211222111122222211211111111111111111111111111111", "positions_angstrom": [[1.612, 0.674, 11.636], [7.974, 1.145, 9.122], [2.327, 5.837, 9.485], [2.651, 1.291, 7.121], [2.849, 10.424, 12.497], [8.265, 10.002, 12.077], [4.016, 9.32, 12.109], [8.625, 1.405, 6.012], [7.086, 7.942, 12.834], [2.862, 2.906, 7.052], [1.826, 6.92, 8.404], [10.411, 3.842, 5.962], [4.207, 8.171, 13.217], [6.499, 3.457, 7.285], [7.624, 4.631, 7.329], [4.256, 3.054, 6.13], [7.015, 5.874, 6.505], [8.949, 10.359, 5.589], [5.55, 9.824, 11.776], [7.37, 8.236, 5.463], [8.934, 0.972, 12.138], [3.783, 0.12, 7.159], [3.617, 4.839, 9.481], [3.461, 9.398, 6.127], [7.021, 9.083, 11.691], [7.291, 8.768, 8.67], [8.755, 1.414, 7.655], [1.986, 4.217, 15.53], [2.034, 4.831, 14.029], [6.664, 5.141, 10.01], [6.384, 3.946, 11.099], [4.556, 6.721, 13.781], [2.096, 7.242, 5.258], [6.136, 8.044, 7.779], [7.091, 1.838, 5.525], [3.114, 6.022, 13.941], [9.135, 4.276, 6.875], [0.604, 6.722, 5.746], [6.324, 7.329, 6.316], [3.176, 3.6, 8.51], [2.205, 2.144, 11.301], [0.122, 0.772, 12.226], [6.58, 2.026, 9.701], [7.843, 4.937, 8.893], [9.776, 2.42, 5.38], [7.265, 8.348, 10.229], [1.496, 8.355, 9.008], [1.421, 3.504, 6.545], [3.222, 7.095, 7.581], [7.16, 0.48, 15.432], [3.409, 7.758, 6.103], [8.639, 8.682, 7.71], [7.217, 6.354, 12.665], [4.869, 7.239, 5.594], [3.44, 8.611, 10.765], [10.0, 7.893, 5.48], [8.78, 8.806, 6.062], [1.613, 10.488, 10.181], [7.026, 10.352, 8.917], [7.399, 6.066, 11.092], [3.368, 3.056, 11.866], [5.694, 5.829, 13.036], [3.628, 4.366, 11.013], [5.224, 0.85, 6.934], [3.758, 9.966, 8.62], [2.758, 3.589, 13.265], [5.183, 5.394, 9.306], [0.204, 5.249, 5.125], [0.657, 6.54, 7.363], [2.604, 9.371, 9.606], [5.748, 2.313, 6.413], [8.978, 1.286, 10.379], [2.823, 3.201, 17.57], [1.147, 4.133, 19.421], [7.958, 2.479, 24.87], [6.094, 6.262, 17.554], [5.263, 4.032, 20.76], [2.158, 5.972, 19.526], [2.376, 9.305, 19.714], [6.395, 2.384, 21.259], [3.53, 7.435, 19.872], [2.708, 5.983, 24.863], [7.764, 9.418, 19.14], [10.399, 2.482, 24.812], [9.036, 4.496, 18.747], [7.96, 5.977, 24.865], [2.701, 9.482, 24.867], [10.353, 7.734, 22.856], [9.104, 7.731, 24.442], [3.646, 4.614, 19.756], [6.517, 9.478, 23.342], [1.004, 9.37, 21.216], [9.105, 0.728, 24.444], [4.352, 1.505, 18.934], [7.63, 4.225, 23.053], [2.9, 9.72, 17.818], [1.615, 0.761, 19.531], [3.851, 0.73, 24.442], [5.103, 0.729, 22.858], [7.632, 0.726, 23.056], [2.548, 2.591, 19.651], [5.104, 7.728, 22.856], [3.851, 7.732, 24.439], [3.854, 4.231, 24.444], [10.344, 0.656, 20.585], [6.395, 9.661, 21.195], [1.011, 6.054, 21.184], [1.268, 5.984, 23.336], [5.212, 7.99, 20.78], [3.885, 9.717, 20.914], [6.518, 5.978, 23.341], [7.631, 7.73, 23.054], [5.103, 4.229, 22.859], [10.355, 0.73, 22.857], [5.593, 9.656, 18.579], [10.4, 5.983, 24.81], [10.09, 7.683, 20.674], [9.024, 9.475, 20.798], [0.955, 2.461, 21.246], [2.381, 7.734, 23.048], [2.383, 0.733, 23.051], [6.752, 7.717, 19.594], [6.517, 2.476, 23.343], [7.613, 5.892, 19.357], [1.265, 9.483, 23.337], [9.07, 7.462, 18.861], [5.185, 0.829, 20.692], [10.395, 9.483, 24.812], [1.268, 2.482, 23.339], [2.706, 2.482, 24.868], [7.945, 8.967, 17.14], [1.811, 8.506, 15.968], [6.05, 5.933, 21.136], [1.072, 7.762, 19.16], [5.142, 9.478, 24.81], [9.105, 4.227, 24.44], [5.148, 2.478, 24.816], [5.15, 5.982, 24.816], [7.953, 9.479, 24.875], [2.382, 4.232, 23.053], [3.83, 2.432, 21.163], [10.08, 4.074, 20.593], [10.354, 4.228, 22.854], [8.013, 2.775, 18.183], [3.138, 8.93, 16.533], [6.273, 2.532, 17.037], [5.592, 0.667, 17.217], [4.171, 9.69, 15.74], [4.145, 5.084, 16.518], [4.931, 6.468, 16.68], [9.897, 10.083, 18.525], [9.639, 10.311, 15.498], [4.827, 2.188, 11.723], [9.645, 5.72, 14.617], [8.898, 1.473, 13.834], [8.605, 0.971, 15.29], [3.895, 7.55, 17.109], [2.68, 4.505, 16.861], [6.287, 2.426, 11.175], [6.621, 4.072, 19.246], [9.823, 7.141, 15.178], [8.518, 5.791, 13.465], [7.293, 1.869, 12.136], [9.335, 4.681, 15.595], [9.231, 2.273, 19.978], [0.507, 5.358, 13.74], [5.307, 6.865, 15.244], [8.872, 2.002, 16.422], [1.97, 5.673, 17.501], [7.3, 0.943, 18.821], [9.943, 8.689, 16.905], [8.924, 5.891, 20.922]]}, "structure_after_r2SCAN": {"cell_angstrom": [10.5, 10.5, 30.0], "elements": "Si Si O O O O Si Si O Si Si Si O O Si O O O O O Si Si Si O Si Si O O Si Si O Si O O O O O Si Si O O O O O O O O O O O Si O Si O O O Si O O O Si O O O O O O O O Si Si O O O O O Hf Hf Hf O O O Hf O O O O O Hf O Hf O Hf O O O O Hf O O Hf O Hf Hf Hf O O Hf Hf O Hf O O O O O Hf O O O O O Hf Hf Hf O Hf O Hf O O O O O O Hf O O O O O Hf O Hf P O Pa O O P O O O P O P O P P O O O O O O O O O O O Pa O", "tags": "1110111010001000001010101001111100010000111001100100101001011110011001011121111112121222212121211222122211121122221211122121211222111122222211211111111111111111111111111111", "positions_angstrom": [[1.676, 0.621, 11.646], [8.02, 1.113, 9.134], [2.335, 5.831, 9.479], [2.651, 1.291, 7.121], [2.897, 10.332, 12.494], [8.306, 9.947, 12.044], [4.055, 9.217, 12.106], [8.625, 1.405, 6.012], [7.161, 7.873, 12.841], [2.862, 2.906, 7.052], [1.826, 6.92, 8.404], [10.411, 3.842, 5.962], [4.234, 8.012, 13.152], [6.499, 3.457, 7.285], [7.624, 4.631, 7.329], [4.256, 3.054, 6.13], [7.015, 5.874, 6.505], [8.949, 10.359, 5.589], [5.586, 9.744, 11.808], [7.37, 8.236, 5.463], [8.998, 0.904, 12.155], [3.783, 0.12, 7.159], [3.623, 4.829, 9.489], [3.461, 9.398, 6.127], [7.061, 9.019, 11.706], [7.291, 8.768, 8.67], [8.755, 1.414, 7.655], [2.021, 3.999, 15.459], [2.101, 4.655, 13.982], [6.672, 5.142, 10.013], [6.432, 3.939, 11.098], [4.602, 6.579, 13.748], [2.096, 7.242, 5.258], [6.136, 8.044, 7.779], [7.091, 1.838, 5.525], [3.18, 5.847, 13.901], [9.135, 4.276, 6.875], [0.604, 6.722, 5.746], [6.324, 7.329, 6.316], [3.176, 3.6, 8.51], [2.33, 2.043, 11.223], [0.191, 0.786, 12.228], [6.68, 2.04, 9.699], [7.843, 4.937, 8.893], [9.776, 2.42, 5.38], [7.277, 8.329, 10.216], [1.504, 8.355, 8.987], [1.421, 3.504, 6.545], [3.222, 7.095, 7.581], [7.231, 0.229, 15.417], [3.409, 7.758, 6.103], [8.639, 8.682, 7.71], [7.284, 6.286, 12.647], [4.869, 7.239, 5.594], [3.488, 8.556, 10.729], [10.0, 7.893, 5.48], [8.78, 8.806, 6.062], [1.615, 10.416, 10.208], [7.026, 10.352, 8.917], [7.438, 6.068, 11.058], [3.467, 2.964, 11.824], [5.768, 5.737, 12.988], [3.658, 4.306, 10.999], [5.224, 0.85, 6.934], [3.758, 9.966, 8.62], [2.864, 3.421, 13.239], [5.187, 5.393, 9.317], [0.204, 5.249, 5.125], [0.657, 6.54, 7.363], [2.626, 9.341, 9.611], [5.748, 2.313, 6.413], [9.046, 1.199, 10.368], [2.891, 2.927, 17.468], [1.216, 3.852, 19.344], [8.049, 2.187, 24.796], [6.166, 5.963, 17.469], [5.327, 3.746, 20.696], [2.233, 5.688, 19.467], [2.464, 9.025, 19.657], [6.467, 2.1, 21.182], [3.594, 7.146, 19.843], [2.799, 5.691, 24.789], [7.8, 9.138, 19.115], [10.49, 2.19, 24.738], [9.103, 4.213, 18.683], [8.051, 5.685, 24.791], [2.792, 9.19, 24.793], [10.444, 7.442, 22.782], [9.195, 7.438, 24.368], [3.715, 4.331, 19.683], [6.608, 9.186, 23.268], [1.088, 9.082, 21.143], [9.196, 0.436, 24.37], [4.407, 1.224, 18.855], [7.722, 3.933, 22.979], [2.977, 9.46, 17.753], [1.69, 0.466, 19.46], [3.942, 0.438, 24.368], [5.194, 0.437, 22.784], [7.724, 0.434, 22.982], [2.629, 2.3, 19.568], [5.195, 7.436, 22.782], [3.942, 7.439, 24.365], [3.945, 3.939, 24.37], [10.424, 0.373, 20.521], [6.489, 9.368, 21.103], [1.087, 5.77, 21.111], [1.359, 5.691, 23.262], [5.282, 7.698, 20.719], [3.978, 9.43, 20.842], [6.609, 5.685, 23.267], [7.723, 7.438, 22.98], [5.194, 3.937, 22.785], [10.446, 0.438, 22.783], [5.66, 9.407, 18.537], [10.491, 5.69, 24.736], [10.177, 7.409, 20.621], [9.101, 9.186, 20.749], [1.028, 2.174, 21.164], [2.472, 7.442, 22.974], [2.474, 0.441, 22.977], [6.797, 7.423, 19.498], [6.608, 2.184, 23.268], [7.685, 5.616, 19.323], [1.356, 9.191, 23.263], [9.146, 7.206, 18.809], [5.278, 0.54, 20.609], [10.487, 9.191, 24.738], [1.359, 2.19, 23.265], [2.797, 2.19, 24.794], [8.033, 8.701, 17.102], [1.874, 8.206, 15.936], [6.133, 5.647, 21.064], [1.149, 7.493, 19.074], [5.233, 9.186, 24.736], [9.196, 3.935, 24.366], [5.239, 2.186, 24.742], [5.241, 5.69, 24.742], [8.044, 9.187, 24.801], [2.473, 3.94, 22.979], [3.901, 2.142, 21.078], [10.164, 3.786, 20.527], [10.445, 3.936, 22.78], [8.058, 2.504, 18.166], [3.202, 8.64, 16.49], [6.328, 2.254, 17.005], [5.629, 0.407, 17.161], [4.227, 9.375, 15.67], [4.205, 4.826, 16.411], [4.99, 6.203, 16.626], [9.944, 9.821, 18.492], [9.702, 10.052, 15.483], [4.94, 2.131, 11.692], [9.709, 5.474, 14.527], [8.947, 1.276, 13.858], [8.678, 0.717, 15.299], [3.95, 7.263, 17.102], [2.747, 4.244, 16.787], [6.393, 2.422, 11.176], [6.69, 3.806, 19.191], [9.887, 6.834, 15.209], [8.602, 5.681, 13.366], [7.419, 1.891, 12.131], [9.368, 4.33, 15.364], [9.296, 1.982, 19.917], [0.588, 5.18, 13.644], [5.346, 6.691, 15.209], [8.954, 1.743, 16.421], [2.044, 5.401, 17.445], [7.311, 0.667, 18.775], [10.01, 8.422, 16.922], [9.003, 5.614, 20.864]]}, "run_times": ["melt and quench of 2 cells with the learned potential PET-MAD, 64 runs (172 atoms): 2,131 to 17,304 s each on 4 vCPUs (AMD EPYC, Intel Xeon).", "r²SCAN relaxation, 128 runs (172 atoms): 285 to 2,963 s each on 16 vCPUs (AMD EPYC, Intel Xeon).", "HSE06 single point, 4 runs (172 atoms): 396 to 627 s each on 16 vCPUs (AMD EPYC)."]}